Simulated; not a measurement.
{"formula": "AgOs2O2Br6", "space_group": "Cm", "property": "optical response and colour of a metal", "method": {"name": "r²SCAN+rVV10", "program": "dft", "known_error": "In our tests on 21 metals, its reflectance near 633 nm missed the measured one by 4 percentage points in the median, but by 19 to 28 in copper, TiN and AuAl₂, and in an earlier test by 38 in VN."}, "notes": ["The spectrum is that of independent particles, without local fields or spin–orbit coupling. The free electrons' damping isn't calculated, but taken as 0.1 eV. The transitions between bands are smeared by 0.1 eV, and their lifetimes, which would smooth peaks and dips, are left out.", "The lowest plasmon is taken as the first energy at which ε₁ rises through zero with an ε₂ under 2, or under 5 if that zero is sharp. The strongest peak of energy loss can lie far higher."], "caution": "Some of these results are doubtful; see the notes after them.", "values": {"unscreened_plasma_energy_of_free_electrons_eV": 2.9, "least_unscreened_plasma_energy_over_polarisations_eV": 0.65, "polarisation_of_plasmon_and_onset": "in the direction in which the crystal conducts best", "lowest_plasmon_eV": 3.64, "interband_onset_eV": null, "width_of_clear_window_above_plasmon_eV": 0.0, "reflectance_percent": {"450 nm": 30, "550 nm": 33, "633 nm": 32, "650 nm": 32}, "permittivity_at_633_nm": {"ε1": 3.9, "ε2": 3.1}, "interband_ε2": {"0.5 eV": 4.7, "0.75 eV": 4.8, "1 eV": 3.6, "1.25 eV": 3.9, "1.5 eV": 3.1, "2 eV": 3.0, "3 eV": 3.4, "5 eV": 5.2}, "colour_CIELAB": {"L*": 64, "a*": -2, "b*": 3, "C*": 4}, "sunlight_absorbed_by_an_opaque_piece_percent": 66, "daylight_through_a_10_nm_film_percent": 59, "width_of_hyperbolic_range_eV": 0.71, "absorption_of_a_small_sphere_in_water_um2_per_um3": {"400 to 700 nm": 22, "700 to 1350 nm": 5.5}, "mean_interband_ε2_from_800_to_2500_nm": 4.1}, "structure": {"cell": {"a": 12.853, "b": 3.669, "c": 11.193, "beta": 108.37}, "sites": [["Ag", "2a", 0, 0, 0], ["Os", "2a", 0.1769, 0, 0.3558], ["Os", "2a", 0.351, 0, 0.6959], ["O", "2a", 0.6783, 0, 0.358], ["O", "2a", 0.8498, 0, 0.6943], ["Br", "2a", 0.1473, 0, 0.5708], ["Br", "2a", 0.2128, 0, 0.1501], ["Br", "2a", 0.3193, 0, 0.9056], ["Br", "2a", 0.3811, 0, 0.4822], ["Br", "2a", 0.5514, 0, 0.8142], ["Br", "2a", 0.9771, 0, 0.2427]], "relaxed_in": "r²SCAN+rVV10", "starting_structure": "a guess, made by putting other elements into another crystal's structure, and relaxing or resizing it with learned potentials"}, "ground_state": {"method": "r²SCAN+rVV10", "program": "dft", "energy_above_hull_meV_per_atom": 0, "magnetic_order": "none", "kind_of_order_is_decided_in_this_method": false}, "notes_on_the_results": {"notes": ["A reflectance is a flat surface's at normal incidence, and the colour is that of its mirror reflection in daylight. They and ε are means over polarisations. The film is free-standing, and the sunlight is AM1.5G. The sphere is far smaller than the wavelength, and a value for a range is a mean over photon energy.", "The crystal is so anisotropic that the film is calculated from the whole tensor of ε, and not from its mean. The film's value is the daylight that passes through flat grains which are much wider than the wavelength, averaged over all their orientations, for unpolarised light that falls face on. A single crystal 10 nm thick would pass 53 to 70%, depending on its orientation. A film whose grains are far smaller than its thickness would pass 59%, by Bruggeman's effective medium. We haven't tested either model of the grains against a measured film, and grains of a size between them can give a value outside both.", "The free electrons' plasma energy is 2.90 eV (4.9 along b, 0.8 at 45° from a and 0.6 at 26° from c). The plasmon is given for light polarised in the direction in which the crystal conducts best. With the transitions between bands, the lowest plasmon lies at 3.64 eV, where that polarisation's ε₁ rises through zero and ε₂, with the free electrons' part, is 1.2.", "Up to 8 eV, the mean ε₂ of the transitions between bands has local peaks of 4.9 at 0.6 eV, 3.8 at 2.4 eV, 6.3 at 4.7 eV and 4.6 at 7.8 eV. For light polarised in the direction in which the crystal conducts best, the ε₂ of the transitions between bands is already over 1 at 0.3 eV, the lowest energy that is looked at, so no onset is given. But it falls under 1 higher up. Counting only energies below 5 eV, it stays there longest from 4.60 eV, and that stretch ends at 5.33 eV. It is over 1 at the plasmon, so no clear window, in which it would stay under 1, opens there.", "At 633 nm, by axis, ε is −3.7 + 6.7i along b, 7.1 + 1.4i along a and 8.3 + 1.1i perpendicular to the ab plane. Depending on the polarisation, the reflectance runs from 21 to 51%, a contrast of 30 points.", "Between 0.5 and 5 eV, a small sphere of it in water absorbs with its most prominent peak at 3.02 eV, where its cross-section for each volume is 33 μm² per μm³ and ε is −1.5 + 2.8i for the polarisation that absorbs most. The sphere's plasmon needs ε₁ near −3.5 and a small ε₂.", "From 0.37 eV to 1.08 eV the crystal is hyperbolic: ε₁ is negative for one polarisation and positive for another, and in both larger in size than ε₂. The loss matters least at 0.54 eV, where ε is −67 + 25i along b and 5.2 + 1.9i at 22° from a. Its lower end is set by the positive ε₁, and just beyond it ε is 2.0 + 2.1i at 26° from a. Its upper end is set by the negative ε₁, and just beyond it ε is −12 + 12i along b. The next widest such range is from 1.20 to 1.41 eV.", "Local fields would change ε most for light polarised perpendicular to its layers. Its free electrons move almost only along one direction. Such a metal often opens a gap by a Peierls distortion, which needs a larger cell or less symmetry than the relaxation allows."]}, "run_times": {"this_property": ["r²SCAN+rVV10 single point with independent-particle optics (11 atoms, 225 k-points, 136 bands, k·p interpolation between the k-points): 74 s on 16 vCPUs (Intel Xeon)."]}}